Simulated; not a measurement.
{"formula": "Mo3Ga", "space_group": "Pm-3n", "property": "relaxed structure and ground state", "method": {"name": "PBE0", "program": "dft", "in_general": "The crystal is relaxed with density functional theory in a plane-wave PAW code, using PBE0, a hybrid functional with a quarter of exact exchange, with spin. DFT starts from a learned potential's guess (PET-MAD or PET-OMat) where that lies near the starting structure, and from the starting structure too where the guess goes far. A few collinear magnetic orders are tried wherever a moment survives, and the relaxation keeps the starting symmetry unless such an order lowers it. All this is at 0 K, for perfectly ordered crystals, without zero-point energy, spin–orbit coupling, a Hubbard U or long-range dispersion forces. Here r²SCAN relaxes each crystal first and searches its magnetic orders. PBE0 then relaxes it again on a coarser k-mesh, and its energy is corrected to the usual mesh by the change that r²SCAN shows between the two. In HSE06, where we tested it, that leaves an error of about 2 meV per atom in an insulator, and up to 20 in a metal. Where both functionals give a crystal no moments and a gap of over 0.15 eV, and r²SCAN shows that the coarser mesh displaces its structure, that is corrected in the same way."}, "notes": ["PBE0 began from r²SCAN's result, and ran on a coarser k-mesh. Its energy is corrected to the usual mesh by the change that r²SCAN shows between the two, which in a metal leaves it uncertain by 5 to 20 meV per atom."], "values": {"volume_Å3_per_atom": 14.85, "density_g_per_cm3": 9.99, "formation_energy_eV_per_atom": -0.188, "band_gap_eV": 0.0, "magnetic_order": "none"}, "structure": {"cell": {"a": 4.916}, "sites": [["Mo", "6c", 0.25, 0, 0.5], ["Ga", "2a", 0, 0, 0]], "relaxed_in": "PBE0", "starting_structure": "a measured one from the Crystallography Open Database", "before_relaxation": {"space_group": "Pm-3n", "cell": {"a": 4.945}, "sites": [["Mo", "6c", 0.25, 0, 0.5], ["Ga", "2a", 0, 0, 0]]}}, "measured": ["Measured at 300 K: a = 4.945 Å (Routledge et al., Chemistry of Materials, 2021; COD 4003990). The relaxed volume is 1.8% smaller."], "notes_on_the_results": {"notes": ["Relaxed Mo₃Ga: space group Pm-3n, 8 atoms in the primitive cell, 14.85 Å³ per atom, 9.99 g/cm³", "Neighbours: Mo has 10 Mo (2 at 2.46 and 8 at 3.01 Å) and 4 Ga at 2.75 Å. Ga has 12 Mo at 2.75 Å [icosahedron].", "Formation energy: −0.188 eV per atom, from bcc Mo (space group Im-3m) and α-Ga (space group Cmce).", "Magnetism: no moments. No lower state with moments came from a search in r²SCAN, or from a start with high spins in PBE0.", "r²SCAN had relaxed the crystal to 15.06 Å³ per atom.", "Band gap (PBE0): none, so it is a metal."]}, "run_times": {"this_calculation": ["r²SCAN single point, 7 runs (8 atoms): from 4 s (5×5×5 k-mesh, spin-polarised) to 5 s (686 k-points) on 4 vCPUs (AMD EPYC), summing to 32 s.", "r²SCAN relaxation (8 atoms, 500 k-points, 4 steps): 5 s on 4 vCPUs (AMD EPYC).", "PBE0 single point, 3 runs (8 atoms, 5×5×5 k-mesh): from 27 s to 60 s (spin-polarised) on 16 vCPUs (AMD EPYC), summing to 2.1 min.", "PBE0 relaxation (8 atoms, 5×5×5 k-mesh, 5 steps): 51 s on 16 vCPUs (AMD EPYC).", "Together these used 49 vCPU-minutes."]}}